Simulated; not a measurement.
{"formula": "BaAg2F8", "space_group": "I-4", "property": "piezoelectric response", "method": {"name": "r²SCAN, from the Berry phases and stresses of strained cells, the Born charges and the vibrations at Γ, at 0 K", "program": "dft", "known_error": "In our tests of r²SCAN on three crystals like wurtzite, d₃₃ was 2 to 20% from the measured one, and a soft crystal's coefficients, or those whose electrons' and atoms' parts largely cancel, can be much further off."}, "notes": ["The coefficients are the independent ones of one domain, in Voigt's notation, with x along a and y in the plane of a and b. e is for a held strain, and d for a free crystal. Both change sign in the inverted crystal.", "The remaining notes are on the crystal's structure and ground state.", "In our tests on oxides and fluorides of Cu or Ag that is beyond divalent, the gap in r²SCAN was typically 45 to 65% narrower than HSE06's, which may itself be too wide."], "caution": "Some of these results are doubtful; see the notes after them.", "values": {"largest_longitudinal_e_C_per_m2": 0.25, "largest_longitudinal_d_pC_per_N": 12.9, "largest_shear_d_pC_per_N": null, "size_of_hydrostatic_d_pC_per_N": 0.0, "largest_longitudinal_g_mV_m_per_N": 209, "largest_thickness_coupling_k2_percent": 2.6, "largest_shear_thickness_coupling_k2_percent": 7.9, "largest_clamped_film_e31f_C_per_m2": 0.31, "largest_harvesting_figure_GPa": 1.7, "e_C_per_m2": {"e14": -0.18, "e15": 0.0, "e31": 0.01, "e36": -0.28}, "d_pC_per_N": null, "elastic_constants_GPa": {"C11": 38.8, "C12": 26.8, "C13": 21.0, "C33": 35.0, "C44": 9.2, "C66": 11.9, "C16": -3.0}}, "structure": {"cell": {"a": 9.769, "c": 7.175}, "sites": [["Ag", "8g", 0.1607, 0.2166, 0.6182], ["Ba", "2a", 0, 0, 0], ["Ba", "2c", 0, 0.5, 0.25], ["F", "8g", 0.0213, 0.827, 0.7011], ["F", "8g", 0.041, 0.7822, 0.2878], ["F", "8g", 0.105, 0.6065, 0.9562], ["F", "8g", 0.1577, 0.2482, 0.025]], "relaxed_in": "r²SCAN", "starting_structure": "a guess, made by putting other elements into another crystal's structure, and relaxing or resizing it with learned potentials"}, "ground_state": {"method": "r²SCAN", "program": "dft", "energy_above_hull_meV_per_atom": 0, "magnetic_order": "none"}, "notes_on_the_results": {"notes": ["Strain coefficients, for a free crystal, as calculated but too unsure to count: d₁₄ = −19.9, d₁₅ = 0.5, d₃₁ = −6.2 and d₃₆ = −26.5 pC/N.", "The longitudinal e is largest in size along (x, y, z) = (0.58, 0.58, 0.58), at −0.25 C/m². Of that, +0.05 comes from the electrons with the atoms held, and −0.30 from the atoms' shifts.", "A plate's most nearly longitudinal thickness vibration has a coupling k² of up to 2.6%, with the plate's normal along (x, y, z) = (0.55, 0.55, 0.63). Along it, the static permittivity with the cell held is 6.4, and the stiffness against stretching is 41 GPa. A shear thickness vibration's k² is up to 7.9%, with the normal along (x, y, z) = (−0.02, 0.66, 0.75). Its motion is along (x, y, z) = (0.97, 0.16, −0.16), with an e of 0.22 C/m² in size and a stiffness at zero field of 10.7 GPa. The static permittivity along that normal is 6.1.", "In a film that its substrate holds in the plane, the transverse coefficient e₃₁,f, which is the charge on its faces for a stretch in the plane, is up to 0.31 C/m² in size, with the film's normal along (x, y, z) = (0.45, 0.48, 0.75). With that normal, e₃₁,f is +0.31 C/m² for a stretch along (x, y, z) = (−0.66, 0.75, −0.09), against +0.13 for one across that. Of the +0.31, −0.02 comes from the electrons with the atoms held, and +0.33 from the atoms' shifts. The harvesting figure e₃₁,f²/ε is up to 1.7 GPa, with the normal along (x, y, z) = (0.43, 0.46, 0.78), where the film's relative permittivity is 6.4.", "The strain coefficients d are too unsure to count one by one, since together they would change by more than a quarter with C₁₁, C₂₂, … C₆₆ each 1 GPa stiffer and the vibrations stiffer by their likely error. Most of that change comes from the vibrations, the lowest of which is at 39 cm⁻¹. So stiffened, the largest shear coefficient would be 21.4 pC/N. The largest longitudinal d is less sensitive, and is 12.9 pC/N in size, with the field along (x, y, z) = (0.62, 0.53, 0.58). A plate's largest voltage coefficient g is less sensitive, and is 209 mV m/N in size, with the field along (x, y, z) = (0.61, 0.52, 0.59). The crystal isn't polar, so an equal pressure on all sides gives no polarisation.", "Those oversensitive figures came out as follows: the largest shear coefficient 29.2 pC/N."]}, "run_times": {"this_property": ["r²SCAN DFPT Γ-point phonons, permittivity and Born charges with their ground state (22 atoms, 45 k-points, further k-points of its own for the field's response): 1.9 min on 16 vCPUs (Intel Xeon).", "r²SCAN single point with Berry-phase polarisation, 3 runs (22 atoms, 4×4×4 k-mesh): 13 to 18 s each on 4 vCPUs (AMD EPYC), summing to 48 s.", "r²SCAN single point with Berry-phase polarisation, 2 runs (22 atoms, 4×4×4 k-mesh): 9 to 10 s each on 16 vCPUs (AMD EPYC).", "Together these used 39 vCPU-minutes."]}}